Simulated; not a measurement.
{"material": "amorphous SiO₂/largely crystalline HfO₂ with an oxide layer of 75% Lu and 25% Dy", "family": "dipole layers between amorphous silica and largely crystalline hafnia", "design": {"dopant": "Dy", "codopant": "Lu", "share": 75}, "added_cations_1e14_per_cm2": {"Dy": 1.81, "Lu": 5.44}, "method": "Learned potentials made this structure. NEP89 quenched the two films, and PET-MAD relaxed them, and then, with every mass set to 25 u, melted the middle of the stack at 5000 K, held it at 3200 K for 4.5 ps, cooled it to 1400 K in 9 ps and then to 100 K, and relaxed it. r²SCAN in our DFT code at 500 eV (PAW, Γ point, dipole correction) then relaxed it for up to 12 steps, towards 0.12 eV/Å. Atoms tagged 0 stayed where the potentials put them, and those tagged 2 moved as one body. The undoped stacks' and crystalline oxides' values were calculated beforehand in our DFT code, with the same PAW files. A threshold shift is the vacuum step of a blank, which is the same stack with a layer of HfO₂, less this stack's. The learned potential is poor for open 4f shells, so it melted Y in place of Dy, and only the DFT relaxation tells the two apart. There Dy is trivalent, with its 4f electrons held in the core, so their levels are left out of the gap.", "check_against_measurements": "This method missed its check: for six elements, differences between mean shifts were 0.32 V off, where 0.25 was allowed and predicting no change gives 0.44. That supports a large change's direction, and not its size. The other quantities are unchecked. Measured with Dy alone, in other stacks: about −0.25 V from a 1 nm cap, of which an unknown share reached the interface (Van Elshocht et al., Journal of Vacuum Science and Technology B 27, 209, 2009). No measured shift was compared for Lu.", "limits": "There is no silicon channel, gate metal or fixed charge, and the layer was put at the interface by hand. The potentials have no explicit long-range electrostatics. PET-MAD's energies favour large dipoles more than r²SCAN's do, so it probably exaggerates differences between layers. The slab's free faces can set its gap. The melt's height is fixed by an assumed volume for each oxide, which the added thickness mostly repeats.", "note": "This is one small glass. Its step scatters from glass to glass by 0.6 to 1.2 V, depending on the layer, so only the mean of many is a prediction. A state's shares are as our DFT code divides it among the atoms, and another division would give other shares.", "caution": "Some of these results are doubtful; see the notes after them.", "zero_of_the_shifts": "The blank only adds HfO₂ to HfO₂, which should shift nothing, yet its vacuum step lies 0.26 ± 0.05 V from that of the stack with no layer, for an unknown cause. So the zero of these shifts is unsure by about that much, and those from the blank were mostly more negative than the measured ones.", "threshold_shift_of_all_cells_V": {"mean": -0.384, "standard_error": 0.072, "cells": 127, "mean_from_the_stack_with_no_layer": -0.117}, "r2SCAN": {"vacuum_step_hafnia_less_silica_eV": -1.223, "slab_gap_eV": 4.298, "highest_filled_state_shares": {"O": 0.93, "Si": 0.02, "Hf": 0.0, "Lu": 0.04, "Dy": 0.0}, "lowest_empty_state_shares": {"O": 0.4, "Si": 0.0, "Hf": 0.6, "Lu": 0.0, "Dy": 0.0}, "threshold_shift_V": -0.701, "largest_force_left_eV_per_angstrom": 0.677, "dopants": {"Dy": {"effective_coordination_number": 5.38, "oxygen_bond_angstrom": 2.281, "share_of_its_oxygens_on_Si": 0.6, "share_of_its_oxygens_on_Hf": 0.3}, "Lu": {"effective_coordination_number": 5.78, "oxygen_bond_angstrom": 2.232, "share_of_its_oxygens_on_Si": 0.42, "share_of_its_oxygens_on_Hf": 0.58}}, "Si_O_Si_bridges": 41, "oxygens_on_one_Si": 14, "O_O_bonds": 0}, "structure_from_the_learned_potentials": {"cell_angstrom": [10.5, 10.5, 29.0], "elements": "O O O O O Si O Si O O O O Si O Si O Si O Si O O O O Si O Si Si Si O Si O O O Si O Si Si O Si Si O O Si O O Si O Si O O O O O O O Si Si O O O O Si O O O O O O Si O O Si O O O O Hf O Hf Hf Hf Hf O O O O O O O Hf O O O O O O Hf O Hf Hf O O O O O O Hf O O O O Hf O Hf O O O Hf O Hf O O O O Hf O O O O O Hf Hf Hf O O Hf Hf O O Hf O Hf Hf Hf Lu O Lu O O Dy O O O Dy O O Lu Lu O O O O Lu Lu", "tags": "11101000101010011001111111101001000111111101001000110011101000000100001011211122222121222121112122121111212211212121222222112212221211111211211211111111111111111111", "positions_angstrom": [[4.505, 1.912, 10.321], [2.198, 8.22, 10.258], [0.768, 2.317, 12.947], [7.817, 4.798, 8.092], [0.617, 4.696, 11.788], [1.522, 1.25, 6.341], [5.402, 3.393, 7.835], [4.64, 0.647, 6.472], [8.424, 7.752, 16.244], [2.52, 8.545, 5.521], [4.171, 4.484, 9.912], [1.077, 5.396, 6.822], [4.583, 0.49, 9.574], [9.558, 6.74, 8.053], [8.636, 4.002, 6.935], [9.459, 0.912, 9.279], [1.734, 9.172, 11.562], [3.071, 0.876, 6.227], [10.462, 2.067, 8.694], [2.622, 10.376, 12.186], [0.852, 5.928, 14.145], [7.554, 6.775, 9.787], [6.132, 0.213, 12.992], [9.614, 5.322, 11.805], [1.417, 1.552, 15.53], [1.675, 7.335, 14.182], [6.669, 10.05, 11.675], [1.106, 8.886, 6.238], [9.295, 10.322, 16.277], [4.436, 5.568, 5.84], [0.708, 10.421, 5.778], [0.589, 2.684, 10.09], [4.964, 9.688, 5.838], [10.241, 6.297, 6.633], [1.336, 2.779, 5.735], [8.173, 9.261, 15.709], [5.284, 3.265, 13.83], [8.226, 0.31, 11.555], [4.184, 3.308, 11.041], [9.424, 10.332, 10.484], [6.717, 2.644, 14.209], [9.232, 4.96, 10.25], [2.011, 4.146, 6.368], [0.327, 9.983, 11.203], [1.316, 8.785, 7.865], [4.153, 4.334, 8.319], [2.714, 3.147, 11.659], [5.995, 3.208, 6.31], [0.04, 7.7, 5.855], [4.352, 5.691, 7.46], [1.563, 8.039, 12.713], [7.021, 8.449, 11.779], [7.597, 3.036, 6.205], [9.241, 5.176, 5.966], [3.167, 10.234, 9.378], [1.099, 3.165, 11.571], [8.166, 7.788, 10.874], [9.753, 3.099, 7.676], [8.874, 8.913, 9.955], [5.626, 4.54, 5.446], [3.855, 8.33, 7.76], [4.02, 8.399, 6.13], [4.667, 7.1, 5.394], [5.421, 1.825, 5.706], [1.115, 1.322, 7.886], [5.752, 10.176, 10.346], [2.792, 3.655, 7.721], [5.012, 0.698, 8.056], [2.661, 8.774, 8.782], [3.067, 4.83, 5.326], [5.188, 3.687, 12.245], [8.626, 5.834, 9.021], [6.684, 9.915, 15.72], [5.397, 8.521, 19.343], [2.17, 2.05, 23.673], [7.385, 5.477, 17.854], [3.754, 9.743, 19.426], [0.266, 3.242, 17.517], [7.419, 8.448, 23.246], [2.168, 5.862, 22.151], [0.419, 8.449, 23.249], [0.42, 3.197, 23.248], [7.42, 6.975, 21.858], [9.185, 10.494, 19.961], [0.418, 9.699, 21.664], [0.767, 0.65, 18.002], [0.42, 1.726, 21.858], [5.67, 7.303, 23.672], [0.42, 4.449, 21.666], [5.925, 6.89, 18.347], [9.167, 9.742, 23.619], [0.533, 5.764, 18.048], [5.366, 4.552, 14.857], [7.782, 7.898, 18.763], [9.168, 2.05, 23.672], [9.14, 3.02, 19.522], [3.92, 8.448, 23.249], [7.418, 1.725, 21.858], [5.661, 1.734, 18.34], [5.668, 5.861, 22.15], [5.554, 0.433, 20.022], [2.146, 3.215, 19.294], [2.172, 5.631, 20.061], [9.14, 5.608, 19.845], [2.169, 7.301, 23.674], [5.695, 5.63, 19.971], [5.668, 0.612, 22.148], [9.169, 7.301, 23.674], [7.181, 2.974, 17.63], [2.175, 8.425, 19.992], [3.917, 4.447, 21.667], [0.57, 9.834, 19.555], [7.418, 9.698, 21.662], [9.185, 6.634, 17.798], [3.917, 9.698, 21.665], [4.156, 3.109, 17.75], [2.166, 9.743, 23.622], [2.168, 0.612, 22.149], [0.419, 6.976, 21.859], [9.169, 0.613, 22.147], [5.669, 2.052, 23.673], [5.668, 4.493, 23.624], [4.259, 0.359, 17.7], [2.279, 4.09, 16.035], [7.419, 3.197, 23.249], [3.919, 1.725, 21.859], [8.58, 9.12, 14.126], [3.919, 6.974, 21.862], [7.417, 4.448, 21.665], [2.166, 4.492, 23.625], [7.478, 4.168, 19.505], [9.169, 5.862, 22.149], [7.284, 9.663, 19.57], [8.97, 2.523, 15.498], [5.682, 3.122, 19.814], [2.147, 2.507, 17.282], [3.903, 4.315, 19.504], [9.168, 4.491, 23.622], [0.195, 8.286, 18.226], [0.338, 4.217, 19.424], [5.669, 9.743, 23.622], [2.494, 1.13, 13.774], [2.012, 7.083, 18.573], [3.919, 3.197, 23.25], [7.49, 4.051, 15.792], [4.028, 2.287, 14.126], [9.363, 6.97, 14.345], [9.281, 6.993, 11.841], [3.142, 7.204, 14.821], [0.256, 3.885, 15.03], [3.818, 5.913, 18.128], [2.899, 10.074, 14.974], [2.92, 8.681, 17.562], [7.959, 0.9, 13.989], [2.243, 0.457, 20.066], [7.303, 0.493, 18.142], [3.867, 5.569, 15.923], [4.548, 9.235, 16.028], [5.343, 7.258, 16.507], [9.226, 5.398, 15.958], [0.604, 8.153, 15.129], [8.942, 4.92, 13.214], [1.107, 9.862, 16.288], [9.176, 1.654, 17.571]]}, "structure_after_r2SCAN": {"cell_angstrom": [10.5, 10.5, 29.0], "elements": "O O O O O Si O Si O O O O Si O Si O Si O Si O O O O Si O Si Si Si O Si O O O Si O Si Si O Si Si O O Si O O Si O Si O O O O O O O Si Si O O O O Si O O O O O O Si O O Si O O O O Hf O Hf Hf Hf Hf O O O O O O O Hf O O O O O O Hf O Hf Hf O O O O O O Hf O O O O Hf O Hf O O O Hf O Hf O O O O Hf O O O O O Hf Hf Hf O O Hf Hf O O Hf O Hf Hf Hf Lu O Lu O O Dy O O O Dy O O Lu Lu O O O O Lu Lu", "tags": "11101000101010011001111111101001000111111101001000110011101000000100001011211122222121222121112122121111212211212121222222112212221211111211211211111111111111111111", "positions_angstrom": [[4.267, 1.97, 10.214], [2.241, 8.208, 10.244], [0.509, 2.14, 12.752], [7.817, 4.798, 8.092], [0.449, 4.644, 11.944], [1.522, 1.25, 6.341], [5.402, 3.393, 7.835], [4.64, 0.647, 6.472], [8.207, 8.059, 16.131], [2.52, 8.545, 5.521], [4.044, 4.53, 9.906], [1.077, 5.396, 6.822], [4.511, 0.532, 9.554], [9.558, 6.74, 8.053], [8.636, 4.002, 6.935], [9.439, 0.931, 9.228], [1.74, 9.244, 11.465], [3.071, 0.876, 6.227], [10.462, 2.067, 8.694], [2.603, 10.489, 12.021], [0.541, 6.167, 14.008], [7.506, 6.771, 9.735], [6.179, 0.41, 12.943], [9.492, 5.388, 11.839], [1.266, 1.686, 15.354], [1.422, 7.515, 14.093], [6.667, 10.166, 11.665], [1.106, 8.886, 6.238], [8.764, 10.735, 15.825], [4.436, 5.568, 5.84], [0.708, 10.421, 5.778], [0.56, 2.778, 10.028], [4.964, 9.688, 5.838], [10.241, 6.297, 6.633], [1.336, 2.779, 5.735], [7.707, 9.474, 15.498], [5.167, 3.271, 13.715], [8.245, 0.348, 11.482], [4.012, 3.328, 11.0], [9.394, 10.332, 10.404], [6.614, 2.725, 14.119], [9.226, 5.001, 10.268], [2.011, 4.146, 6.368], [0.314, 9.974, 11.062], [1.316, 8.785, 7.865], [4.153, 4.334, 8.319], [2.566, 3.167, 11.726], [5.995, 3.208, 6.31], [0.04, 7.7, 5.855], [4.352, 5.691, 7.46], [1.554, 8.148, 12.628], [6.925, 8.531, 11.666], [7.597, 3.036, 6.205], [9.241, 5.176, 5.966], [3.116, 10.253, 9.324], [0.941, 3.153, 11.553], [8.069, 7.837, 10.789], [9.753, 3.099, 7.676], [8.802, 8.937, 9.863], [5.626, 4.54, 5.446], [3.855, 8.33, 7.76], [4.02, 8.399, 6.13], [4.667, 7.1, 5.394], [5.421, 1.825, 5.706], [1.115, 1.322, 7.886], [5.7, 10.312, 10.369], [2.792, 3.655, 7.721], [5.012, 0.698, 8.056], [2.661, 8.774, 8.782], [3.067, 4.83, 5.326], [5.09, 3.663, 12.132], [8.626, 5.834, 9.021], [6.156, 9.808, 15.712], [5.01, 8.953, 18.741], [1.804, 2.352, 23.402], [7.112, 5.763, 17.656], [3.355, 10.138, 19.143], [0.075, 3.443, 17.301], [7.054, 8.749, 22.975], [1.802, 6.163, 21.88], [0.054, 8.75, 22.977], [0.054, 3.499, 22.977], [7.054, 7.276, 21.587], [8.796, 10.793, 19.676], [0.053, 10.001, 21.392], [0.325, 0.835, 17.744], [0.054, 2.028, 21.587], [5.305, 7.604, 23.401], [0.054, 4.751, 21.394], [5.648, 7.178, 18.094], [8.802, 10.043, 23.348], [0.26, 6.016, 17.785], [5.198, 4.647, 14.616], [7.455, 8.184, 18.624], [8.803, 2.352, 23.401], [8.848, 3.319, 19.253], [3.554, 8.749, 22.978], [7.053, 2.026, 21.587], [5.303, 2.103, 18.08], [5.303, 6.163, 21.879], [5.168, 0.744, 19.742], [1.933, 3.496, 19.047], [1.815, 5.924, 19.8], [8.848, 5.891, 19.613], [1.803, 7.602, 23.403], [5.356, 5.966, 19.718], [5.302, 0.914, 21.876], [8.803, 7.602, 23.402], [6.883, 3.291, 17.394], [1.855, 8.73, 19.717], [3.551, 4.749, 21.396], [0.17, 10.087, 19.309], [7.053, 10.0, 21.391], [8.899, 6.925, 17.644], [3.552, 9.999, 21.394], [3.97, 3.679, 17.419], [1.801, 10.044, 23.351], [1.803, 0.914, 21.878], [0.054, 7.277, 21.588], [8.804, 0.914, 21.876], [5.303, 2.353, 23.402], [5.303, 4.795, 23.353], [3.539, 1.092, 17.608], [2.06, 4.207, 15.77], [7.053, 3.498, 22.977], [3.554, 2.027, 21.588], [8.15, 9.253, 13.936], [3.553, 7.276, 21.591], [7.051, 4.75, 21.394], [1.8, 4.794, 23.354], [7.194, 4.451, 19.257], [8.804, 6.163, 21.878], [6.887, 9.983, 19.279], [8.813, 2.839, 15.317], [5.358, 3.429, 19.571], [2.002, 2.669, 17.09], [3.601, 4.687, 19.26], [8.803, 4.792, 23.35], [-0.138, 8.536, 17.985], [0.088, 4.466, 19.146], [5.304, 10.044, 23.35], [2.341, 1.26, 13.596], [1.704, 7.381, 18.311], [3.554, 3.498, 22.978], [7.262, 4.323, 15.543], [3.916, 2.321, 14.082], [9.067, 7.232, 14.23], [9.18, 7.07, 11.793], [2.823, 7.295, 14.87], [0.01, 4.207, 15.029], [3.477, 6.302, 17.923], [2.62, 10.144, 14.704], [2.587, 9.062, 17.295], [8.084, 1.195, 13.83], [1.8, 0.76, 19.815], [6.911, 0.83, 17.872], [3.703, 5.528, 15.818], [4.159, 9.038, 15.677], [5.16, 7.18, 16.199], [8.965, 5.692, 15.827], [0.317, 8.425, 14.906], [8.681, 5.018, 13.175], [0.872, 10.113, 16.065], [8.863, 1.929, 17.336]]}, "notes_on_the_results": {"known_limit": "Where our DFT code holds a lanthanide's 4f shell in the core, it uses pslibrary's PAW files with an added f projector. That projector was set by agreement with VASP, so a repeat in VASP isn't wholly independent. "}, "run_times": ["melt and quench of 2 cells with the learned potential PET-MAD, 64 runs (164 atoms): 2,667 to 5,602 s each on 4 vCPUs (AMD EPYC, Intel Xeon).", "r²SCAN relaxation in our DFT code, 127 runs (164 atoms): 112 to 2,844 s each on 16 vCPUs (AMD EPYC, Intel Xeon).", "HSE06 single point in our DFT code, 4 runs (164 atoms): 563 to 2,771 s each on 16 vCPUs (AMD EPYC, Intel Xeon)."]}